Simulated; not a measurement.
{"formula": "Ba2Pt4Ge3Sb", "space_group": "P-4m2", "property": "Mössbauer parameters", "of": {"nucleus": "121Sb"}, "method": {"name": "r²SCAN", "program": "dft", "known_error": "In our tests its isomer shifts missed 16 measured ones by 0.5 mm/s on average, and its quadrupole couplings missed 83 measured ones of various elements, three of them Sb's, by 10% in the median."}, "notes": ["The parameters are for atoms at rest. Velocities are for the γ ray of 37.13 keV. The coupling is eQVzz, for the ground level's tabulated quadrupole moment Q of −543 mb (Stone, IAEA, INDC(NDS)-0833, 2021).", "The isomer shift is against InSb, from the density at the nucleus by a straight line that is fitted to the measured shifts of 16 sites. In our tests that line put InSb itself at +0.47 mm/s, and not at zero. How well it ranks similar crystals hasn't been tested.", "Spin–orbit coupling is left out, which can move the gradients at and beside Pt and Sb. In our tests it moved some heavy elements' by next to nothing, and Bi's in Bi₂Se₃ by over half."], "structure": {"cell": {"a": 4.64, "c": 10.106}, "sites": [["Ba", "2g", 0, 0.5, 0.2476], ["Pt", "1a", 0, 0, 0], ["Pt", "1b", 0.5, 0.5, 0], ["Pt", "2g", 0, 0.5, 0.6297], ["Ge", "1c", 0.5, 0.5, 0.5], ["Ge", "2g", 0, 0.5, 0.8871], ["Sb", "1d", 0, 0, 0.5]], "relaxed_in": "r²SCAN", "starting_structure": "a calculated one from the Alexandria database"}, "values": {"sites": {"Sb": {"isomer_shift_mm_per_s": 0.54, "quadrupole_coupling_mm_per_s": 7.56, "Vzz_1e21_V_per_m2": -17.2, "asymmetry": 0, "Vzz_axis": "along c"}}}, "ground_state": {"method": "r²SCAN", "program": "dft", "energy_above_hull_meV_per_atom": 52, "magnetic_order": "none"}, "notes_on_the_results": {"notes": ["By Löwdin's projections, Sb's valence shell holds 1.54 s and 3.27 p electrons, of which the p orbital along the axis of Vzz holds 1.21 electrons, and the two across it 1.03 each on average. These counts move charge from anions to cations, so they compare only between sites with like neighbours, and to about 0.03 electron. In our tests an imbalance of under 0.2 electron followed the gradient poorly. In a few test crystals an s electron was worth about −19 mm/s of shift, and a p electron +1."]}, "run_times": {"this_property": ["r²SCAN single point with electric field gradients, 2 runs (10 atoms): 18 s (968 k-points) and 30 s (1,800 k-points) on 16 vCPUs (AMD EPYC).", "r²SCAN single point (10 atoms, 432 k-points): 70 s on 4 vCPUs (Intel Xeon).", "Together these used 17 vCPU-minutes."]}}